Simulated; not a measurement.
{"formula": "MgHgS2", "space_group": "Cm", "property": "phonon spectrum", "method": {"name": "harmonic phonons by finite displacements in r²SCAN", "program": "The DFT code for the forces and phonopy 4.13 for the interpolation, with our own scripts for the force constants and sums", "known_error": "In our tests of r²SCAN on insulators without moments, the highest optical frequency at Γ, without any longitudinal shift, was typically 1.3% from the measured one (91 crystals) and the entropy at 298 K 1.2% (62), with nine in ten within about 6 and 4%, but one soft polar mode was 30% too low."}, "notes": ["The force constants are from frozen waves at 6 distinct wavevectors, on a superlattice that is at least 8 Å across.", "The LO–TO splitting is from Born charges and ε∞ found by perturbation theory with r²SCAN.", "The optical frequencies at Γ are without the shift of the longitudinal modes.", "The sums over the modes are given whether or not the crystal survives to each temperature, and leave out anharmonicity and thermal expansion.", "An instability between the calculated wavevectors could be missed, as could a weak one to a uniform strain.", "The Debye temperature is that of a Debye spectrum with the same mean frequency, and can lie far from the usual one, which rests on the sound waves.", "The dispersion's lines are in the reciprocal axes of the conventional cell, and run from Γ up to the wave that doubles the primitive cell. A point with * is interpolated, which is least sure for the lowest branches, and can make a real mode imaginary. At ζ = 0 the longitudinal modes have their shift for that direction. On a superlattice under 10 Å across, a low mode with * can be off by half or more, as one was in our test of HfVGe. Here the interpolation may well make the lowest modes too soft.", "Wavevectors q are in the reciprocal axes of the conventional cell.", "The values leave out spin–orbit coupling.", "The remaining notes are on the crystal's structure and ground state.", "The gap in r²SCAN is typically 20 to 30% too narrow, by our tests."], "caution": "Some of these results are doubtful; see the notes after them.", "values": {"has_imaginary_modes": false, "highest_frequency_cm-1": 388, "optical_frequencies_at_gamma_cm-1": [24, 33, 53, 57, 77, 92, 134, 172, 210, 215, 225, 226, 259, 261, 287, 322, 329, 336, 339, 348, 350], "highest_longitudinal_frequency_at_gamma_cm-1": 388, "frequencies_at_zone_boundary_cm-1": {"q = (1, 0, 0)": [22, 22, 27, 28, 41, 52, 67, 82, 128, 130, 171, 193, 204, 229, 241, 249, 276, 280, 324, 331, 336, 348, 363, 370], "q = (1, 0, 1/2)": [24, 26, 34, 37, 59, 64, 70, 96, 132, 138, 184, 196, 206, 227, 238, 248, 264, 266, 335, 342, 347, 349, 354, 362], "q = (0, 0, 1/2)": [25, 26, 27, 43, 56, 67, 74, 95, 96, 143, 181, 196, 207, 227, 244, 257, 270, 274, 328, 335, 347, 347, 349, 379], "q = (1/2, 1/2, 1/2)": [25, 27, 30, 41, 51, 58, 111, 122, 150, 186, 206, 223, 236, 251, 268, 269, 282, 286, 322, 327, 328, 332, 340, 349], "q = (1/2, 1/2, 0)": [28, 30, 40, 49, 58, 69, 117, 127, 156, 188, 210, 223, 239, 252, 263, 272, 275, 278, 320, 327, 333, 336, 340, 348]}, "dispersion_cm-1": {"(ζ, 0, 0)": {"ζ = 0": [0, 0, 0, 24, 34, 53, 57, 86, 92, 134, 173, 210, 215, 226, 243, 261, 270, 287, 324, 329, 336, 341, 348, 387], "ζ = 1/4*": [10, 10, 24, 27, 34, 54, 55, 88, 91, 135, 173, 209, 211, 226, 243, 261, 271, 284, 324, 329, 336, 344, 348, 386], "ζ = 1/2*": [17, 19, 23, 31, 45, 51, 58, 88, 96, 137, 173, 203, 207, 228, 242, 259, 273, 280, 324, 330, 336, 348, 350, 381], "ζ = 3/4*": [21, 23, 25, 29, 42, 52, 64, 85, 113, 137, 172, 195, 205, 229, 241, 253, 275, 280, 324, 331, 336, 348, 357, 375], "ζ = 1": [22, 22, 27, 28, 41, 52, 67, 82, 128, 130, 171, 193, 204, 229, 241, 249, 276, 280, 324, 331, 336, 348, 363, 370]}, "(0, ζ, 0)": {"ζ = 0": [0, 0, 0, 24, 33, 57, 61, 77, 92, 134, 172, 215, 225, 226, 245, 259, 261, 287, 322, 329, 339, 340, 350, 380], "ζ = 1/4*": [22, 30, 36, 45, 50, 59, 89, 128, 136, 158, 183, 216, 230, 250, 256, 259, 266, 278, 316, 320, 335, 342, 348, 370], "ζ = 1/2*": [26, 29, 39, 48, 59, 71, 116, 127, 156, 189, 210, 225, 235, 255, 263, 268, 275, 283, 320, 327, 333, 335, 340, 348], "ζ = 3/4*": [14, 30, 34, 43, 50, 59, 111, 120, 145, 164, 179, 201, 235, 240, 248, 258, 270, 273, 316, 326, 342, 344, 352, 362], "ζ = 1": [22, 22, 27, 28, 41, 52, 67, 82, 128, 130, 171, 193, 204, 229, 241, 249, 276, 280, 324, 331, 336, 348, 363, 370]}, "(0, 0, ζ)": {"ζ = 0": [0, 0, 0, 24, 33, 53, 58, 77, 92, 144, 172, 210, 217, 226, 229, 260, 270, 288, 328, 336, 338, 348, 350, 378], "ζ = 1/8*": [9, 12, 24, 24, 36, 56, 58, 79, 93, 144, 173, 209, 212, 226, 233, 259, 270, 286, 329, 336, 339, 347, 349, 379], "ζ = 1/4*": [18, 20, 25, 41, 45, 58, 63, 86, 94, 144, 177, 204, 208, 226, 239, 257, 271, 281, 329, 335, 342, 347, 349, 379], "ζ = 3/8*": [24, 25, 26, 43, 54, 64, 71, 93, 95, 144, 180, 198, 207, 227, 242, 256, 271, 276, 328, 335, 345, 347, 349, 379], "ζ = 1/2": [25, 26, 27, 43, 56, 67, 74, 95, 96, 143, 181, 196, 207, 227, 244, 257, 270, 274, 328, 335, 347, 347, 349, 379]}}, "density_of_states": {"bin_width_cm-1": 20, "percent_of_modes": [2, 12, 9, 2, 3, 4, 4, 4, 2, 4, 5, 7, 7, 10, 1, 2, 11, 10, 2, 0]}, "mean_frequency_cm-1": 196, "mean_frequency_by_element_cm-1": {"Mg": 256, "Hg": 56, "S": 237}, "debye_temperature_of_the_mean_frequency_K": 376, "widest_gap_cm-1": 27, "branch_groups": [{"branches": 18, "range_cm-1": [0, 288], "kinetic_energy_percent": {"S": 52, "Hg": 33, "Mg": 15}}, {"branches": 6, "range_cm-1": [315, 388], "kinetic_energy_percent": {"Mg": 56, "S": 44}}], "zero_point_energy_meV_per_atom": 36.5, "vibrational_free_energy_meV_per_atom": {"50 K": 35, "100 K": 29, "200 K": 8, "298 K": -24, "600 K": -162, "1000 K": -404}, "vibrational_entropy_J_per_K_mol_atoms": {"50 K": 7.2, "100 K": 14.4, "200 K": 26.4, "298 K": 35.0, "600 K": 51.6, "1000 K": 64.1}, "isochoric_heat_capacity_J_per_K_mol_atoms": {"50 K": 7.7, "100 K": 13.7, "200 K": 20.4, "298 K": 22.7, "600 K": 24.3, "1000 K": 24.7}, "isochoric_specific_heat_at_298_K_J_per_g_K": 0.314, "mean_on_site_force_constant_N_per_m": {"Mg": 109, "Hg": 69, "S": 119}, "rms_displacement_along_one_axis_at_298_K_Å": null, "rms_displacement_along_one_axis_at_0_K_Å": null, "rms_displacement_by_axis_at_298_K_Å": null}, "structure": {"cell": {"a": 13.597, "b": 4.113, "c": 7.047, "beta": 100.27}, "sites": [["Mg", "2a", 0, 0, 0], ["Mg", "2a", 0.2533, 0, 0.7495], ["Hg", "2a", 0.5029, 0, 0.5053], ["Hg", "2a", 0.7493, 0, 0.2364], ["S", "2a", 0.0709, 0, 0.7035], ["S", "2a", 0.3114, 0, 0.4403], ["S", "2a", 0.5571, 0, 0.1745], ["S", "2a", 0.8171, 0, 0.9194]], "relaxed_in": "r²SCAN", "starting_structure": "a calculated one from the Alexandria database"}, "ground_state": {"method": "r²SCAN", "program": "dft", "energy_above_hull_meV_per_atom": 36, "magnetic_order": "none"}, "notes_on_the_results": {"notes": ["No mode is imaginary at the wavevectors that were calculated. Between them the interpolation dips to 14i cm⁻¹ in a few modes, which is probably its own error. Calculated directly at q = (1/6, 1/6, 1/6), where it gave 13i, the lowest mode is 21 cm⁻¹.", "The zone's boundary is listed only where a wave doubles the cell. The softest mode there has 92% of its kinetic energy on Hg, and moves the atoms mostly along b. Hg moves furthest.", "The displacements are unsettled and may be far off, and the sums at 50 to 200 K are less sure than the rest, since they rest on the longest waves, which the interpolation makes too soft."]}, "run_times": {"this_property": ["r²SCAN single point, 34 runs (8 atoms): from 17 s (128 k-points) to 30 s (144 k-points) on 4 vCPUs (AMD EPYC), summing to 11 min.", "r²SCAN single point, 122 runs: from 9 s (16 atoms, 64 k-points) to 42 s (48 atoms, 24 k-points) on 16 vCPUs (AMD EPYC), summing to 33 min.", "r²SCAN DFPT permittivity and Born charges with their ground state (8 atoms, 128 k-points, further k-points of its own for the field's response): 52 s on 16 vCPUs (AMD EPYC).", "phonopy, phonon spectrum and thermal properties from given force constants (8 atoms): 4 s on 4 vCPUs (AMD EPYC).", "phonopy, phonon density of states from given force constants (8 atoms): 2 s on 4 vCPUs (AMD EPYC).", "phonopy, phonon dispersion from given force constants (8 atoms): 2 s on 4 vCPUs (AMD EPYC).", "Together these used 9.9 vCPU-hours."]}}